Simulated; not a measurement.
{"formula": "PaMnFeP2", "space_group": "I-4m2", "property": "optical response and colour of a metal", "method": {"name": "r²SCAN", "program": "dft", "known_error": "In our tests on 21 metals, its reflectance near 633 nm missed the measured one by 4 percentage points in the median, but by 19 to 28 in copper, TiN and AuAl₂, and in an earlier test by 38 in VN."}, "notes": ["The spectrum is that of independent particles, without local fields or spin–orbit coupling. The free electrons' damping isn't calculated, but taken as 0.1 eV. The transitions between bands are smeared by 0.1 eV, and their lifetimes, which would smooth peaks and dips, are left out.", "A reflectance is a flat surface's at normal incidence, and the colour is that of its mirror reflection in daylight. They and ε are means over polarisations. The film is free-standing and has that mean ε, and the sunlight is AM1.5G. The sphere is far smaller than the wavelength, and a value for a range is a mean over photon energy.", "Correlation, which makes the electrons of a narrow f band heavier, is left out, so the real plasma energies are probably lower. r²SCAN misplaces the f levels of Pa, so the transitions from or to them are unreliable.", "The lowest plasmon is taken as the first energy at which ε₁ rises through zero with an ε₂ under 2, or under 5 if that zero is sharp. The strongest peak of energy loss can lie far higher. Over 8 eV ε₁ often grazes zero, so the plasmon can be many eV wide, and another zero could have counted. Its energy hasn't been tested against measurement.", "The remaining notes are on the crystal's structure and ground state.", "Few compounds of Pa have been made, so a missing competing phase is likelier than usual.", "r²SCAN puts the magnetic metals Cr, Fe and Co too low in energy beside many of their compounds, so one that has been made can seem unstable, most of all where that element is among its competing phases.", "DFT can miss strong correlation in the 5f bands of protactinium, so the real states at the Fermi level may be quite different."], "structure": {"cell": {"a": 3.877, "c": 9.3}, "sites": [["Pa", "2a", 0, 0, 0], ["Mn", "2c", 0, 0.5, 0.25], ["Fe", "2d", 0, 0.5, 0.75], ["P", "4e", 0, 0, 0.3642]], "relaxed_in": "r²SCAN", "starting_structure": "a calculated one from the Alexandria database"}, "values": {"unscreened_plasma_energy_of_free_electrons_eV": 1.64, "least_unscreened_plasma_energy_over_polarisations_eV": 1.5, "polarisation_of_plasmon_and_onset": "along c", "lowest_plasmon_eV": 19.05, "interband_onset_eV": null, "reflectance_percent": {"450 nm": 56, "550 nm": 56, "633 nm": 54, "650 nm": 55}, "permittivity_at_633_nm": {"ε1": 11, "ε2": 26}, "interband_ε2": {"0.5 eV": 11, "0.75 eV": 4.8, "1 eV": 17, "1.25 eV": 25, "1.5 eV": 28, "2 eV": 26, "3 eV": 16, "5 eV": 10}, "colour_CIELAB": {"L*": 79, "a*": 0, "b*": 0, "C*": 0}, "sunlight_absorbed_by_an_opaque_piece_percent": 46, "daylight_through_a_10_nm_film_percent": 16, "width_of_hyperbolic_range_eV": 0.0, "absorption_of_a_small_sphere_in_water_um2_per_um3": {"400 to 700 nm": 11, "700 to 1350 nm": 2.2}, "mean_interband_ε2_from_800_to_2500_nm": 17}, "ground_state": {"method": "r²SCAN", "program": "dft", "energy_above_hull_meV_per_atom": 81, "magnetic_order": "none"}, "notes_on_the_results": {"notes": ["The free electrons' plasma energy is 1.64 eV (1.5 across c and 1.9 along c). The plasmon is given for light polarised along c, where the crystal conducts best. That polarisation's ε₁ first rises through zero at 0.30 eV, but with an ε₂ of 16 that is too damped to count as a plasmon. The lowest zero that is sharp, or has little loss, is the plasmon at 19.05 eV.", "Up to 8 eV, the mean ε₂ of the transitions between bands has local peaks of 33 at 1.7 eV and 14 at 5.9 eV. For light polarised along c, the ε₂ of the transitions between bands is already over 1 at 0.3 eV, the lowest energy that is looked at, so no onset is given. A clear window, in which it stays under 1 just above the plasmon, is looked for only where the plasmon lies under 5 eV.", "At 633 nm, depending on the polarisation, it reflects 53% across c and 56% along c, a contrast of 3 points.", "Between 0.5 and 5 eV, a small sphere of it in water absorbs with its most prominent peak at 3.61 eV, where its cross-section for each volume is 35 μm² per μm³ and ε is −0.37 + 8.6i for the polarisation that absorbs most. The sphere's plasmon needs ε₁ near −3.5 and a small ε₂.", "From 2.61 eV to 3.13 eV, ε₁ is negative for one polarisation and positive for another, and that is the widest of several such stretches. But to count as hyperbolic it has to be larger in size than ε₂ in both, and no such range is 0.05 eV wide. Within that stretch it comes nearest at 2.75 eV, where ε is −3.0 + 20i across c and 3.4 + 24i along c."]}, "run_times": {"this_property": ["r²SCAN single point with independent-particle optics (5 atoms, 864 k-points, 74 bands, k·p interpolation between the k-points): 98 s on 4 vCPUs (Intel Xeon)."]}}